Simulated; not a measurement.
{"reaction": "TiCp(NEt2)3 → TiCp(NEt2)2 + NEt2", "what": "Loss of NEt2 from (cyclopentadienyl)tris(diethylamido)titanium as a radical, in the gas", "ligands": {"Cp": "cyclopentadienyl", "NEt2": "diethylamido"}, "about": "Each species is calculated as one uncharged molecule in vacuum, in its lowest form found, whatever its form in a real solid, liquid or vapour. Molecules are chosen to fill series, and some have never been made.", "series": ["Loss of NEt2 from MCp(NEt2)3 as a radical, in the gas", "Loss of X from TiCpX3 as a radical, in the gas", "Loss of NEt2 from Ti(NEt2)3Z as a radical, in the gas", "Loss of NEt2 from Ti(NEt2)ₙCp₄₋ₙ as a radical, in the gas"], "method": {"program": "The DFT code, in Gaussian basis sets, with all electrons and scalar relativity (X2C).", "structures": "Shapes, conformers and spins were searched with the learned potential OrbMol-v2. The lowest few of each spin were then relaxed in PBE0-D3(BJ), which also gave the harmonic vibrations. That used x2c-TZVPPall on C and H, and the energies' basis on other atoms.", "energies": "Single points on those structures, each with a search for lower electronic states, in x2c-TZVPPall (quadruple zeta from K on) with added diffuse functions, and with no counterpoise correction. Open shells are unrestricted, and so is a singlet where that lowers it. Each species has the spin that is lowest in ωB97M-V, which is the main method. ωB97M(2) is a double hybrid. Its second-order term can fail badly for a partly filled d shell, above all in the first row.", "thermal_terms": "An ideal gas at 1 bar, of rigid rotors with PBE0-D3(BJ)'s unscaled harmonic vibrations. The entropy of modes under about 100 cm⁻¹ is damped by Grimme's formula. Only one conformer counts, so entropies and free energies of floppy molecules are rough. All the methods share these terms, and the spin–orbit shift.", "charges_and_bond_orders": "Intrinsic charges and spin populations come from the DFT code's own form of intrinsic atomic orbitals, and bond orders are Wiberg–Mayer indices in similar orbitals.", "spin_orbit_coupling": "Only degenerate radicals' first-order lowering is counted, from their PBE0 orbitals, or for a free atom from the DFT code's built-in PBE atom."}, "check_against_measurements": "This reaction counts as unchecked, as the check had too few cases like it. On 30 measured transition metals' bond enthalpies (nearly all to F, Cl or methyl, and none of them to Zr or Hf), ωB97M-V is off by a mean of 18 kJ/mol (4.8%), and passes the marks that were set beforehand.", "check_of_the_search": "Of 139 random reactions that were searched again, with 2.5 times the effort and other random starts, 0 of 263 species and 2 of 32 saddles came out over 4 kJ/mol lower. The largest fall in a barrier was 41 kJ/mol (13%). The reaction enthalpies moved by a mean of 0.1 kJ/mol (0.04%). That leaves out 1 whose repeat hadn't ended.", "products_less_reactants": {"enthalpy_at_298_K_kJ_per_mol": {"ωB97M-V": 246.7, "PBE0-D3(BJ)": 243.1, "r²SCAN-D4": 256.3, "ωB97M(2)": 280.8}, "agreement": "The 4 values agree on its sign. They span 38 kJ/mol, or 15% of ωB97M-V's.", "its_parts_kJ_per_mol": {"ωB97M-V electronic energy": 263.0, "spin–orbit shift": 0.0, "PBE0-D3(BJ) zero-point energy": -20.1, "heating to 298 K": 3.8}, "PBE0-D3(BJ)_entropy_at_298_K_J_per_mol_K": 234, "ωB97M-V_Gibbs_energy_at_1_bar_kJ_per_mol": {"298 K": 177, "500 K": 131, "700 K": 87}, "D3(BJ)_dispersion's_part_of_PBE0's_value_kJ_per_mol": 47.2}, "the_broken_bond_in_PBE0-D3(BJ)": {"ligand": "NEt2", "distances_Å": {"Ti–N": 1.935}, "bond_order": 0.94, "relaxed_force_constant_N_per_m": 265, "ligand's_intrinsic_charge_e": -0.33, "ligand's_Bader_charge_e": -0.53, "electronic_energy_to_part_the_unrelaxed_fragments_kJ_per_mol": 334, "their_relaxation_afterwards_kJ_per_mol": {"the rest": -58, "the ligand": -17}}, "ceilings_on_the_rate": {"method": "A rough ceiling, as no path was searched: the equilibrium constant, times the rate at which the two products would rejoin if every collision of hard spheres 5 Å across did so, and at most kT/h. A barrier to rejoining, a change of spin or the need to line up makes the real rate lower, perhaps by powers of ten. It's the forward rate alone, in the high-pressure limit, so a small molecule at a reactor's pressure can be far slower, and a surface far faster. The rates aren't checked against measurements, and an error of 10 kJ/mol changes one 8-fold at 300 °C. The methods share their entropies, whose error can be tenfold too, and isn't in the spread.", "200 °C": {"log10_of_the_rate_per_s": {"ωB97M-V": -5.5, "PBE0-D3(BJ)": -5.1, "r²SCAN-D4": -6.5, "ωB97M(2)": -9.2}, "spread_across_methods_in_powers_of_ten": 4.2, "in_ωB97M-V": {"set_by": "the products' parting", "ΔH_kJ_per_mol": 245, "log10_of_the_prefactor_of_exp(−ΔH/RT)_per_s": 21.6}}, "300 °C": {"log10_of_the_rate_per_s": {"ωB97M-V": -0.8, "PBE0-D3(BJ)": -0.5, "r²SCAN-D4": -1.7, "ωB97M(2)": -3.9}, "spread_across_methods_in_powers_of_ten": 3.4, "in_ωB97M-V": {"set_by": "the products' parting", "ΔH_kJ_per_mol": 244, "log10_of_the_prefactor_of_exp(−ΔH/RT)_per_s": 21.5}}, "400 °C": {"log10_of_the_rate_per_s": {"ωB97M-V": 2.4, "PBE0-D3(BJ)": 2.7, "r²SCAN-D4": 1.7, "ωB97M(2)": -0.2}, "spread_across_methods_in_powers_of_ten": 2.9, "in_ωB97M-V": {"set_by": "the products' parting", "ΔH_kJ_per_mol": 243, "log10_of_the_prefactor_of_exp(−ΔH/RT)_per_s": 21.3}}}, "species": [{"species": "TiCp(NEt2)3", "name": "(cyclopentadienyl)tris(diethylamido)titanium", "formula": "C17H35N3Ti", "spin": "singlet", "starts_relaxed": {"by the learned potential": 64, "by DFT, until clearly higher": 2}, "in_PBE0-D3(BJ)": {"bonds_to_the_centre": [{"ligand": "Cp", "count": 1, "binds": "by 5 of its 5 possible donor atoms", "distances_Å": {"Ti–C": [2.406, 2.411, 2.411, 2.432, 2.433]}, "sum_of_those_bonds'_orders": 1.0, "ligand's_intrinsic_charge_e": -0.41}, {"ligand": "NEt2", "count": 2, "distances_Å": {"Ti–N": 1.919}, "bond_order": 0.99, "relaxed_force_constant_N_per_m": 275, "ligand's_intrinsic_charge_e": -0.28}, {"ligand": "NEt2", "count": 1, "distances_Å": {"Ti–N": 1.935}, "bond_order": 0.94, "relaxed_force_constant_N_per_m": 265, "ligand's_intrinsic_charge_e": -0.33}], "angles_degrees": {"Cp–Ti–N": [113, 116, 119], "N–Ti–N": [100, 102, 104]}, "centre's_charge_e": {"intrinsic": 1.3, "Bader": 2.04}, "dipole_moment_D": 0.52, "highest_filled_level_eV": -5.5, "orbital_gap_eV": 4.76, "zero_point_energy_kJ_per_mol": 1320.9, "entropy_at_298_K_J_per_mol_K": 711, "strongest_harmonic_infrared_bands_[cm⁻¹,km/mol]": [[1041, 201], [1396, 143], [3047, 167], [3120, 177], [3128, 146]], "atoms_Å": "Ti 0.000 0.000 0.000; C 1.120 1.631 1.378; C 0.256 2.335 0.519; C 0.731 2.178 -0.801; C 1.867 1.359 -0.761; C 2.107 1.014 0.589; H 1.020 1.547 2.448; H -0.618 2.896 0.812; H 0.284 2.604 -1.684; H 2.440 1.031 -1.615; H 2.903 0.386 0.956; C 0.558 -1.452 3.581; C -0.329 -1.800 2.393; N -0.779 -0.659 1.626; C -1.651 0.248 2.350; C -2.877 -0.404 2.976; H 0.037 -0.831 4.313; H 1.447 -0.911 3.252; H 0.884 -2.361 4.092; H -1.191 -2.378 2.751; H 0.223 -2.456 1.721; H -1.103 0.785 3.140; H -1.995 1.017 1.651; H -2.608 -1.076 3.793; H -3.441 -0.979 2.240; H -3.535 0.364 3.386; C -0.007 -2.840 -2.464; C 0.125 -2.671 -0.959; N 0.974 -1.550 -0.571; C 2.377 -1.892 -0.664; C 2.914 -2.604 0.571; H -0.465 -1.952 -2.899; H -0.630 -3.704 -2.705; H 0.965 -2.989 -2.938; H 0.520 -3.598 -0.520; H -0.868 -2.539 -0.524; H 2.967 -0.991 -0.836; H 2.548 -2.529 -1.541; H 2.825 -1.967 1.453; H 3.966 -2.869 0.440; H 2.362 -3.525 0.771; C -2.267 1.912 -2.703; C -1.463 0.632 -2.518; N -1.528 0.066 -1.186; C -2.861 -0.375 -0.812; C -3.498 -1.381 -1.763; H -3.337 1.733 -2.585; H -2.111 2.325 -3.703; H -1.976 2.665 -1.968; H -1.804 -0.103 -3.261; H -0.417 0.817 -2.768; H -2.787 -0.833 0.172; H -3.544 0.482 -0.705; H -4.441 -1.737 -1.343; H -3.720 -0.950 -2.741; H -2.846 -2.243 -1.916"}}, {"species": "TiCp(NEt2)2", "name": "(cyclopentadienyl)bis(diethylamido)titanium", "formula": "C13H25N2Ti", "spin": "doublet", "⟨S²⟩_in_ωB97M-V": 0.755, "starts_relaxed": {"by the learned potential": 48, "by DFT, until clearly higher": 2}, "in_PBE0-D3(BJ)": {"bonds_to_the_centre": [{"ligand": "Cp", "count": 1, "binds": "by 5 of its 5 possible donor atoms", "distances_Å": {"Ti–C": [2.352, 2.355, 2.372, 2.383, 2.402]}, "sum_of_those_bonds'_orders": 1.04, "ligand's_intrinsic_charge_e": -0.46}, {"ligand": "NEt2", "count": 1, "distances_Å": {"Ti–N": 1.936}, "bond_order": 0.95, "relaxed_force_constant_N_per_m": 283, "ligand's_intrinsic_charge_e": -0.34}, {"ligand": "NEt2", "count": 1, "distances_Å": {"Ti–N": 1.905}, "bond_order": 0.92, "relaxed_force_constant_N_per_m": 295, "ligand's_intrinsic_charge_e": -0.33}], "angles_degrees": {"Cp–Ti–N": [121, 126], "N–Ti–N": [113]}, "centre's_charge_e": {"intrinsic": 1.14, "Bader": 1.72}, "centre's_intrinsic_spin_population": 1.06, "dipole_moment_D": 1.24, "highest_filled_level_eV": -4.77, "orbital_gap_eV": 4.14, "zero_point_energy_kJ_per_mol": 948.3, "entropy_at_298_K_J_per_mol_K": 607, "strongest_harmonic_infrared_bands_[cm⁻¹,km/mol]": [[805, 151], [1043, 107], [2954, 174], [3117, 110], [3127, 145]], "atoms_Å": "Ti 0.000 0.000 0.000; C -1.952 0.058 -1.399; C -0.817 -0.089 -2.225; C -0.223 -1.335 -1.928; C -0.972 -1.945 -0.897; C -2.043 -1.081 -0.578; H -2.612 0.912 -1.381; H -0.477 0.619 -2.966; H 0.673 -1.732 -2.380; H -0.778 -2.906 -0.448; H -2.786 -1.257 0.185; C -0.093 0.188 3.773; C 0.081 1.208 2.656; N -0.769 0.945 1.504; C -2.107 1.469 1.694; C -2.226 2.941 1.325; H 0.528 0.441 4.636; H 0.194 -0.804 3.419; H -1.131 0.138 4.109; H 1.129 1.201 2.346; H -0.113 2.216 3.048; H -2.424 1.332 2.737; H -2.813 0.897 1.090; H -1.993 3.083 0.267; H -3.236 3.314 1.512; H -1.530 3.553 1.903; C 2.356 -2.616 0.755; C 2.911 -1.269 0.346; N 1.872 -0.293 0.199; C 2.314 1.062 -0.036; C 3.126 1.287 -1.304; H 1.688 -3.009 -0.013; H 1.786 -2.530 1.683; H 3.160 -3.338 0.908; H 3.633 -0.925 1.105; H 3.489 -1.387 -0.583; H 1.414 1.719 -0.092; H 2.868 1.454 0.833; H 2.582 0.924 -2.179; H 4.081 0.763 -1.258; H 3.336 2.349 -1.445"}}, {"species": "NEt2", "name": "diethylaminyl radical", "formula": "C4H10N", "smiles": "CC[N]CC", "spin": "doublet", "⟨S²⟩_in_ωB97M-V": 0.754}], "run_times": ["search over shapes, conformers and spins, with the learned potential OrbMol-v2, 3 runs (15 to 56 atoms): 29 to 2,038 s each on 4 vCPUs (AMD EPYC).", "PBE0-D3(BJ) relaxations and vibrations, in the DFT code (56 atoms): 875 s on 32 vCPUs (AMD EPYC).", "single points in four functionals, with PBE0's charges and bond orders, in the DFT code (56 atoms): 501 s on 32 vCPUs (AMD EPYC).", "PBE0-D3(BJ) relaxations and vibrations, in the DFT code (41 atoms): 2,180 s on 16 vCPUs (AMD EPYC).", "single points in four functionals, with PBE0's charges and bond orders, in the DFT code (41 atoms): 915 s on 16 vCPUs (AMD EPYC).", "PBE0-D3(BJ) relaxations and vibrations, in the DFT code (15 atoms): 48 s on 4 vCPUs (AMD EPYC).", "single points in four functionals, with PBE0's charges and bond orders, in the DFT code (15 atoms): 64 s on 4 vCPUs (AMD EPYC).", "PBE0-D3(BJ) single points of the two unrelaxed fragments, in the DFT code (41 atoms): 42 s on 16 vCPUs (AMD EPYC)."]}